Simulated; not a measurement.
{"formula": "GdCu3(OH)6Cl3", "space_group": "P-3m1", "property": "band gap", "method": {"name": "HSE06, without phonons or spin–orbit coupling", "program": "dft", "known_error": "In our tests on 44 magnetic insulators of 3d metals, HSE06 missed the measured gap, mostly an edge of absorption, by 0.7 eV on average, and was usually too wide."}, "notes": ["Whether the gap is direct is judged in the zone of the magnetic cell, which is twice as large as the crystal's primitive cell and folds its bands.", "Excitations within a partly filled d shell can absorb light far below this gap.", "HSE06 with spin–orbit coupling isn't set up here for magnets.", "The remaining notes are on the crystal's structure and ground state.", "r²SCAN can choose the wrong magnetic order, or give one to a crystal that really has none."], "caution": "The crystal's structure or ground state is in some doubt; see the notes after the results.", "structure": {"cell": {"a": 6.812, "c": 5.592}, "sites": [["Gd", "1a", 0, 0, 0], ["Cu", "3e", 0.5, 0, 0], ["O", "6i", 0.1935, 0.8065, 0.1312], ["H", "6i", 0.2097, 0.7903, 0.3024], ["Cl", "1b", 0, 0, 0.5], ["Cl", "2d", "1/3", "2/3", 0.6278]], "relaxed_in": "r²SCAN", "starting_structure": "a calculated one from the Open Quantum Materials Database"}, "values": {"band_gap_eV": 3.97, "gap_type": "indirect, but nearly direct", "least_direct_gap_eV": 3.99, "band_gap_with_spin_orbit_eV": null}, "ground_state": {"method": "r²SCAN", "program": "dft", "energy_above_hull_meV_per_atom": 0, "band_gap_eV": 1.54, "magnetic_order": "antiferromagnetic", "kind_of_order_is_decided_in_this_method": false}, "notes_on_the_results": {"notes": ["The remaining notes are on the crystal's structure and ground state.", "The magnetic order is undecided, since the lowest states are too close to rank with confidence.", "In its magnetic order, a distortion shifts atoms by up to 0.04 Å, which is averaged out in the structure that is given."]}, "run_times": {"this_property": ["HSE06 single point with band energies (38 atoms, 18 k-points, bands at 4 k-points, spin-polarised): 2.1 min on 16 vCPUs (Intel Xeon)."]}}